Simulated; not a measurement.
{"formula": "Zr2Au4Zn3", "space_group": "C2/m", "property": "plasma frequency and Fermi velocity", "method": {"name": "r²SCAN", "program": "The DFT code and BoltzTraP2 26.3.1", "known_error": "In our tests on 28 metals, its plasma frequencies missed the measured ones by 13% in the median and were mostly too high, most of all in the magnets Fe and FeSn, at 1.7 and 2.6 times the measured."}, "notes": ["BoltzTraP2 interpolated the bands from 951 irreducible k-points. The sums over the Fermi surface are at 300 K, without spin–orbit coupling. The plasma frequency is Drude's, unscreened. All electrons are taken to have one mean free path λ, which isn't calculated. Correlations that make electrons heavier are left out."], "values": {"plasma_frequency_eV": 3.87, "rms_fermi_velocity_1e5_m_per_s": 4.97, "resistivity_times_mean_free_path_1e-16_ohm_m2": 17.8, "lowest_plasma_frequency_eV": 3.21, "highest_plasma_frequency_eV": 4.4, "resistivity_times_mean_free_path_along_best_axis_1e-16_ohm_m2": 14.3, "resistivity_times_mean_free_path_along_worst_axis_1e-16_ohm_m2": 23.9}, "structure": {"cell": {"a": 8.248, "b": 4.524, "c": 8.578, "beta": 99.53}, "sites": [["Zr", "4i", 0.302, 0, 0.7558], ["Au", "4i", 0.0573, 0, 0.3565], ["Au", "4i", 0.347, 0, 0.0856], ["Zn", "2a", 0, 0, 0], ["Zn", "4i", 0.3775, 0, 0.4023]], "relaxed_in": "r²SCAN", "starting_structure": "a calculated one from the Alexandria database"}, "ground_state": {"method": "r²SCAN", "program": "dft", "energy_above_hull_meV_per_atom": 57, "magnetic_order": "none"}, "notes_on_the_results": {"notes": ["The plasma frequency is 4.40 eV along b, 3.90 at 9° from [10−1] and 3.21 at 12° from [101], with a root mean square of 3.87. On their own k-mesh, these sums have 0.41 states per eV and atom at the Fermi level.", "The resistivity times λ is 14.3 × 10⁻¹⁶ Ω m² along b, 17.5 at 13° from [10−1] and 23.9 at 16° from [101], with a harmonic mean of 17.8."]}, "run_times": {"this_property": ["r²SCAN single point with band energies, 5 runs (9 atoms, 300 k-points): from 10 s (bands at 141 k-points) to 27 s (bands at 951 k-points) on 16 vCPUs (AMD EPYC), summing to 84 s.", "BoltzTraP2, band interpolation and Boltzmann transport, 3 runs (9 atoms, 5 bands): from 4 s (141 irreducible k-points) to 6 s (951 irreducible k-points) on 4 vCPUs (AMD EPYC), summing to 15 s.", "Together these used 23 vCPU-minutes."]}}